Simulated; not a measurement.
{"formula": "La2O2Te", "space_group": "I4/mmm", "property": "relaxed structure and ground state", "method": {"name": "vdW-DF-cx", "program": "VASP 6.6.1", "in_general": "The crystal is relaxed with density functional theory in VASP, a plane-wave PAW code, using vdW-DF-cx, a nonlocal van der Waals functional, with spin. DFT starts from a learned potential's guess (PET-MAD or PET-OMat) where that lies near the starting structure, and from the starting structure too where the guess goes far. A few collinear magnetic orders are tried wherever a moment survives, and the relaxation keeps the starting symmetry unless such an order lowers it. All this is at 0 K, for perfectly ordered crystals, without zero-point energy, spin–orbit coupling or a Hubbard U. VASP gives the energies, forces and stresses, and our own optimiser moves the atoms and the cell, with the stress corrected for the finite cutoff.", "caveats": ["Spin–orbit coupling, which is left out, may narrow this gap. In our tests on 257 tellurides, pooled over methods from PBE and r²SCAN to hybrids and G₀W₀, it took 0.2 eV off the gap in the median, and up to 0.6."]}, "structure": {"cell": {"a": 4.095, "c": 12.919}, "sites": [["La", "4e", 0, 0, 0.3424], ["O", "4d", 0, 0.5, 0.25], ["Te", "2a", 0, 0, 0]], "relaxed_in": "vdW-DF-cx", "starting_structure": "a measured one from the Crystallography Open Database", "before_relaxation": {"space_group": "I4/mmm", "cell": {"a": 4.123, "c": 13.096}, "sites": [["La", "4e", 0, 0, 0.3417], ["O", "4d", 0, 0.5, 0.25], ["Te", "2a", 0, 0, 0]]}}, "values": {"volume_Å3_per_atom": 21.66, "density_g_per_cm3": 6.71, "formation_energy_eV_per_atom": -3.108, "band_gap_eV": 2.07, "least_direct_gap_eV": 2.16, "magnetic_order": "none"}, "measured": ["Measured at an unlisted temperature: a = 4.123 Å and c = 13.096 Å (Weber and Schleid, Zeitschrift für anorganische und allgemeine Chemie 625, 1833, 1999; COD 1522145). The relaxed volume is 2.7% smaller. In the measured cell, the relaxed fractional coordinates put every atom within 0.01 Å of its measured place."], "notes_on_the_results": {"notes": ["Relaxed La₂O₂Te: space group I4/mmm, 5 atoms in the primitive cell, 21.66 Å³ per atom, 6.71 g/cm³", "Neighbours: La has 4 O at 2.37 Å and 4 Te at 3.54 Å [LaO₄Te₄ square antiprism]. O has 4 La at 2.37 Å. Te has 8 La at 3.54 Å. The shortest La–La distance is 3.75 Å.", "Formation energy: −3.108 eV per atom, from double hcp La (space group P6_3/mmc), O₂ molecules and trigonal Te (space group P3_121).", "Magnetism: no moments survive from a start with parallel spins.", "Band gap (vdW-DF-cx): 2.07 eV, indirect, from a point near k = (0.25, 0, 0) to the zone-boundary point k = (0, 0, 1). The least direct gap is 2.16 eV, at Γ. Spin–orbit coupling, which is left out, may narrow this gap. In our tests on 257 tellurides, pooled over methods from PBE and r²SCAN to hybrids and G₀W₀, it took 0.2 eV off the gap in the median, and up to 0.6. Here k is in the reciprocal axes of the conventional cell."]}, "run_times": {"this_calculation": ["VASP, vdW-DF-cx single point, 2 runs (5 atoms): 32 s (200 k-points) and 45 s (75 k-points, spin-polarised, light settings) on 16 vCPUs.", "The learned potential PET-OMat, finite-difference Hessian to precondition DFT's relaxation (5 atoms): 18 s on 4 vCPUs (Intel Xeon).", "VASP, vdW-DF-cx relaxation (5 atoms, 75 k-points, 3 steps): 55 s on 16 vCPUs (Intel Xeon).", "VASP, vdW-DF-cx single point with band energies (5 atoms, 100 k-points, bands at 74 k-points): 69 s on 16 vCPUs (Intel Xeon).", "Together these used 55 vCPU-minutes."]}}